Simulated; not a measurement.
{"material": "amorphous Sc₀.₇Si₀.₃O₁.₄₁N₀.₁₆ on GaN", "family": "amorphous insulators on GaN and silicon carbide", "design": {"channel": "GaN", "host": "Sc", "guest": "Si", "share": 0.3, "nitrogen": 0.1}, "what": "one periodic stack of amorphous Sc₀.₇Si₀.₃O₁.₄₁N₀.₁₆ and GaN(0001), with two interfaces", "formula": "Ga120Sc32H18N128O73Si14", "method": "Quenched from the melt with the learned potential PET-MAD, and partly relaxed in r²SCAN with the channel's inner planes held. The barriers use this stack's line-up, HSE06 edges for the channel, and dielectric-dependent PBE0 edges for the vibrating glass. The channel is two mirrored halves, whose backs are capped with hydrogen and face each other across a gap.", "check_against_measurements": {"summary": "Barriers for holes were compared with 18 photoemission values from three groups, mostly of simple oxides on GaN. A change of insulator within one group's values was 0.63 eV off, against 1.03 eV for predicting no change, but among the metal oxides alone it was hardly better than predicting no change. Barriers for electrons failed the same check (1.6 eV off, no better than no change), and oxynitrides, the interface's own dipole and the other properties are unchecked.", "properties": {"barrier for holes": {"bar": "missed, with an error in a change of 0.63 eV, where 0.5 was allowed and predicting no change gives 1.03", "least_change_taken_as_resolved": "0.65 eV"}}, "failed": {"barrier for electrons": "an error in a change of 1.63 eV, against a bar of 0.50 and 1.60 for predicting no change"}}, "known_limit": "Against 12 measured cases on GaN and SiC, ten of this method's conduction edges were within about 0.8 eV, as often high as low. MgO's was about 3 eV too low, and that of an oxide of Al and Ti 1.5 eV too high. So a change in the barrier for electrons between insulators was no better than predicting none.", "caveats": ["By our own rule, a cell is partly crystallised if its cations' strongest Bragg peak is over half a perfect crystal's. Glassy ones have 0.15 to 0.4 of it, and some lie between.", "The hybrid's gaps of these glasses can miss those of real films by about 2 eV either way. Silica's is 9.9 eV against a measured 8.9 (Afanas'ev and Stesmans, 2000), and MgO's barriers on GaN are 2.3 eV for holes and 0.1 for electrons, against a measured 1.2 and 2.8 (Supardan and colleagues, 2019)."], "quench_ps": 13.8, "partly_crystallised": false, "strongest_bragg_peak_of_the_cations": 0.238, "barriers_ev": {"electrons": 2.526, "holes": 0.215}, "r2scan_gap_at_one_k_point_ev": 0.775, "largest_force_left_ev_angstrom": 0.094, "structure_from_learned_potential": {"lattice_angstrom": [[9.567, 5.524, 0.0], [-9.567, 5.524, 0.0], [0.0, 0.0, 46.273]], "sites_fractional": [["Ga", 0.9986, 0.4961, 0.6061], ["Ga", 0.1669, 0.8309, 0.6081], ["Ga", 0.0022, 0.0028, 0.6032], ["Ga", 0.1685, 0.3357, 0.6055], ["Ga", 0.3366, 0.6679, 0.6078], ["Ga", 0.3344, 0.1671, 0.604], ["Ga", 0.5022, 0.4995, 0.6093], ["Ga", 0.6665, 0.8283, 0.6088], ["Ga", 0.5012, 0.0012, 0.6064], ["Ga", 0.6707, 0.3365, 0.6038], ["Ga", 0.8319, 0.6615, 0.6091], ["Ga", 0.8371, 0.1665, 0.6055], ["N", 0.1681, 0.6651, 0.5934], ["N", 0.3335, 0.9982, 0.5927], ["N", 0.17, 0.1682, 0.5912], ["N", 0.3381, 0.502, 0.5932], ["N", 0.5026, 0.8355, 0.5941], ["N", 0.5023, 0.3358, 0.5922], ["N", 0.6658, 0.6632, 0.5932], ["N", 0.8297, 0.9961, 0.5923], ["N", 0.6693, 0.1666, 0.5927], ["N", 0.8358, 0.501, 0.5919], ["N", 0.0004, 0.8318, 0.5937], ["N", 0.0006, 0.332, 0.591], ["Ga", 0.1672, 0.6664, 0.5509], ["Ga", 0.3329, 0.999, 0.5503], ["Ga", 0.1672, 0.1673, 0.5494], ["Ga", 0.3348, 0.5006, 0.5509], ["Ga", 0.5007, 0.8333, 0.551], ["Ga", 0.5004, 0.3351, 0.55], ["Ga", 0.6664, 0.6659, 0.5512], ["Ga", 0.8317, 0.9988, 0.5502], ["Ga", 0.6672, 0.1664, 0.5501], ["Ga", 0.8343, 0.5011, 0.5501], ["Ga", 0.9998, 0.832, 0.5509], ["Ga", 0.0001, 0.3334, 0.5497], ["N", 0.0, 0.5, 0.5364], ["N", 0.1667, 0.8333, 0.5364], ["N", 0.0, 0.0, 0.5364], ["N", 0.1667, 0.3333, 0.5364], ["N", 0.3333, 0.6667, 0.5364], ["N", 0.3333, 0.1667, 0.5364], ["N", 0.5, 0.5, 0.5364], ["N", 0.6667, 0.8333, 0.5364], ["N", 0.5, 0.0, 0.5364], ["N", 0.6667, 0.3333, 0.5364], ["N", 0.8333, 0.6667, 0.5364], ["N", 0.8333, 0.1667, 0.5364], ["Ga", 0.0, 0.5, 0.4941], ["Ga", 0.1667, 0.8333, 0.4941], ["Ga", 0.0, 0.0, 0.4941], ["Ga", 0.1667, 0.3333, 0.4941], ["Ga", 0.3333, 0.6667, 0.4941], ["Ga", 0.3333, 0.1667, 0.4941], ["Ga", 0.5, 0.5, 0.4941], ["Ga", 0.6667, 0.8333, 0.4941], ["Ga", 0.5, 0.0, 0.4941], ["Ga", 0.6667, 0.3333, 0.4941], ["Ga", 0.8333, 0.6667, 0.4941], ["Ga", 0.8333, 0.1667, 0.4941], ["N", 0.1667, 0.6667, 0.4803], ["N", 0.3333, 1.0, 0.4803], ["N", 0.1667, 0.1667, 0.4803], ["N", 0.3333, 0.5, 0.4803], ["N", 0.5, 0.8333, 0.4803], ["N", 0.5, 0.3333, 0.4803], ["N", 0.6667, 0.6667, 0.4803], ["N", 0.8333, 1.0, 0.4803], ["N", 0.6667, 0.1667, 0.4803], ["N", 0.8333, 0.5, 0.4803], ["N", 0.0, 0.8333, 0.4803], ["N", 1.0, 0.3333, 0.4803], ["Ga", 0.1667, 0.6667, 0.438], ["Ga", 0.3333, 1.0, 0.438], ["Ga", 0.1667, 0.1667, 0.438], ["Ga", 0.3333, 0.5, 0.438], ["Ga", 0.5, 0.8333, 0.438], ["Ga", 0.5, 0.3333, 0.438], ["Ga", 0.6667, 0.6667, 0.438], ["Ga", 0.8333, 1.0, 0.438], ["Ga", 0.6667, 0.1667, 0.438], ["Ga", 0.8333, 0.5, 0.438], ["Ga", 0.0, 0.8333, 0.438], ["Ga", 1.0, 0.3333, 0.438], ["N", 0.0, 0.5, 0.4241], ["N", 0.1667, 0.8333, 0.4241], ["N", 0.0, 0.0, 0.4241], ["N", 0.1667, 0.3333, 0.4241], ["N", 0.3333, 0.6667, 0.4241], ["N", 0.3333, 0.1667, 0.4241], ["N", 0.5, 0.5, 0.4241], ["N", 0.6667, 0.8333, 0.4241], ["N", 0.5, 0.0, 0.4241], ["N", 0.6667, 0.3333, 0.4241], ["N", 0.8333, 0.6667, 0.4241], ["N", 0.8333, 0.1667, 0.4241], ["Ga", 0.0, 0.5, 0.3818], ["Ga", 0.1667, 0.8333, 0.3818], ["Ga", 0.0, 0.0, 0.3818], ["Ga", 0.1667, 0.3333, 0.3818], ["Ga", 0.3333, 0.6667, 0.3818], ["Ga", 0.3333, 0.1667, 0.3818], ["Ga", 0.5, 0.5, 0.3818], ["Ga", 0.6667, 0.8333, 0.3818], ["Ga", 0.5, 0.0, 0.3818], ["Ga", 0.6667, 0.3333, 0.3818], ["Ga", 0.8333, 0.6667, 0.3818], ["Ga", 0.8333, 0.1667, 0.3818], ["N", 0.1667, 0.6667, 0.368], ["N", 0.3333, 1.0, 0.368], ["N", 0.1667, 0.1667, 0.368], ["N", 0.3333, 0.5, 0.368], ["N", 0.5, 0.8333, 0.368], ["N", 0.5, 0.3333, 0.368], ["N", 0.6667, 0.6667, 0.368], ["N", 0.8333, 1.0, 0.368], ["N", 0.6667, 0.1667, 0.368], ["N", 0.8333, 0.5, 0.368], ["N", 0.0, 0.8333, 0.368], ["N", 1.0, 0.3333, 0.368], ["H", 0.3333, 1.0, 0.346], ["H", 0.1667, 0.1667, 0.346], ["H", 0.3333, 0.5, 0.346], ["H", 0.5, 0.8333, 0.346], ["H", 0.6667, 0.6667, 0.346], ["H", 0.6667, 0.1667, 0.346], ["H", 0.8333, 0.5, 0.346], ["H", 0.0, 0.8333, 0.346], ["H", 1.0, 0.3333, 0.346], ["Ga", 0.9983, 0.4986, 0.9986], ["Ga", 0.1653, 0.8302, 0.0006], ["Ga", 0.004, 0.0052, 0.0028], ["Ga", 0.1679, 0.338, 0.0002], ["Ga", 0.3262, 0.6654, 0.0028], ["Ga", 0.3339, 0.1682, 0.9991], ["Ga", 0.4978, 0.4994, 0.0005], ["Ga", 0.6622, 0.8315, 0.0037], ["Ga", 0.5009, 0.0004, 0.9995], ["Ga", 0.6668, 0.3304, 0.0042], ["Ga", 0.831, 0.6585, 0.0033], ["Ga", 0.8408, 0.1643, 0.993], ["N", 0.1591, 0.6628, 0.0155], ["N", 0.3338, 0.0009, 0.0129], ["N", 0.1712, 0.1721, 0.0143], ["N", 0.3348, 0.5029, 0.0147], ["N", 0.4987, 0.8338, 0.0145], ["N", 0.4993, 0.3341, 0.0144], ["N", 0.6655, 0.6662, 0.0136], ["N", 0.8306, 0.9981, 0.0129], ["N", 0.6718, 0.1624, 0.0122], ["N", 0.8336, 0.4963, 0.016], ["N", 0.9962, 0.8321, 0.0142], ["N", 0.9974, 0.3308, 0.0128], ["Ga", 0.1645, 0.6655, 0.0568], ["Ga", 0.3336, 0.0004, 0.0557], ["Ga", 0.1684, 0.1685, 0.0564], ["Ga", 0.3331, 0.4999, 0.0566], ["Ga", 0.4993, 0.8337, 0.0569], ["Ga", 0.4993, 0.3332, 0.0565], ["Ga", 0.6662, 0.6661, 0.0568], ["Ga", 0.8335, 0.0017, 0.056], ["Ga", 0.6686, 0.165, 0.0553], ["Ga", 0.8347, 0.4995, 0.0574], ["Ga", 0.0001, 0.8333, 0.0565], ["Ga", 0.9988, 0.3327, 0.055], ["N", 0.0, 0.5, 0.07], ["N", 0.1667, 0.8333, 0.07], ["N", 0.0, 0.0, 0.07], ["N", 0.1667, 0.3333, 0.07], ["N", 0.3333, 0.6667, 0.07], ["N", 0.3333, 0.1667, 0.07], ["N", 0.5, 0.5, 0.07], ["N", 0.6667, 0.8333, 0.07], ["N", 0.5, 0.0, 0.07], ["N", 0.6667, 0.3333, 0.07], ["N", 0.8333, 0.6667, 0.07], ["N", 0.8333, 0.1667, 0.07], ["Ga", 0.0, 0.5, 0.1123], ["Ga", 0.1667, 0.8333, 0.1123], ["Ga", 0.0, 0.0, 0.1123], ["Ga", 0.1667, 0.3333, 0.1123], ["Ga", 0.3333, 0.6667, 0.1123], ["Ga", 0.3333, 0.1667, 0.1123], ["Ga", 0.5, 0.5, 0.1123], ["Ga", 0.6667, 0.8333, 0.1123], ["Ga", 0.5, 0.0, 0.1123], ["Ga", 0.6667, 0.3333, 0.1123], ["Ga", 0.8333, 0.6667, 0.1123], ["Ga", 0.8333, 0.1667, 0.1123], ["N", 0.1667, 0.6667, 0.1261], ["N", 0.3333, 1.0, 0.1261], ["N", 0.1667, 0.1667, 0.1261], ["N", 0.3333, 0.5, 0.1261], ["N", 0.5, 0.8333, 0.1261], ["N", 0.5, 0.3333, 0.1261], ["N", 0.6667, 0.6667, 0.1261], ["N", 0.8333, 1.0, 0.1261], ["N", 0.6667, 0.1667, 0.1261], ["N", 0.8333, 0.5, 0.1261], ["N", 0.0, 0.8333, 0.1261], ["N", 1.0, 0.3333, 0.1261], ["Ga", 0.1667, 0.6667, 0.1684], ["Ga", 0.3333, 1.0, 0.1684], ["Ga", 0.1667, 0.1667, 0.1684], ["Ga", 0.3333, 0.5, 0.1684], ["Ga", 0.5, 0.8333, 0.1684], ["Ga", 0.5, 0.3333, 0.1684], ["Ga", 0.6667, 0.6667, 0.1684], ["Ga", 0.8333, 1.0, 0.1684], ["Ga", 0.6667, 0.1667, 0.1684], ["Ga", 0.8333, 0.5, 0.1684], ["Ga", 0.0, 0.8333, 0.1684], ["Ga", 1.0, 0.3333, 0.1684], ["N", 0.0, 0.5, 0.1822], ["N", 0.1667, 0.8333, 0.1822], ["N", 0.0, 0.0, 0.1822], ["N", 0.1667, 0.3333, 0.1822], ["N", 0.3333, 0.6667, 0.1822], ["N", 0.3333, 0.1667, 0.1822], ["N", 0.5, 0.5, 0.1822], ["N", 0.6667, 0.8333, 0.1822], ["N", 0.5, 0.0, 0.1822], ["N", 0.6667, 0.3333, 0.1822], ["N", 0.8333, 0.6667, 0.1822], ["N", 0.8333, 0.1667, 0.1822], ["Ga", 0.0, 0.5, 0.2245], ["Ga", 0.1667, 0.8333, 0.2245], ["Ga", 0.0, 0.0, 0.2245], ["Ga", 0.1667, 0.3333, 0.2245], ["Ga", 0.3333, 0.6667, 0.2245], ["Ga", 0.3333, 0.1667, 0.2245], ["Ga", 0.5, 0.5, 0.2245], ["Ga", 0.6667, 0.8333, 0.2245], ["Ga", 0.5, 0.0, 0.2245], ["Ga", 0.6667, 0.3333, 0.2245], ["Ga", 0.8333, 0.6667, 0.2245], ["Ga", 0.8333, 0.1667, 0.2245], ["N", 0.1667, 0.6667, 0.2383], ["N", 0.3333, 1.0, 0.2383], ["N", 0.1667, 0.1667, 0.2383], ["N", 0.3333, 0.5, 0.2383], ["N", 0.5, 0.8333, 0.2383], ["N", 0.5, 0.3333, 0.2383], ["N", 0.6667, 0.6667, 0.2383], ["N", 0.8333, 1.0, 0.2383], ["N", 0.6667, 0.1667, 0.2383], ["N", 0.8333, 0.5, 0.2383], ["N", 0.0, 0.8333, 0.2383], ["N", 1.0, 0.3333, 0.2383], ["H", 0.3333, 1.0, 0.2604], ["H", 0.1667, 0.1667, 0.2604], ["H", 0.3333, 0.5, 0.2604], ["H", 0.5, 0.8333, 0.2604], ["H", 0.6667, 0.6667, 0.2604], ["H", 0.6667, 0.1667, 0.2604], ["H", 0.8333, 0.5, 0.2604], ["H", 0.0, 0.8333, 0.2604], ["H", 1.0, 0.3333, 0.2604], ["O", 0.054, 0.872, 0.6907], ["O", 0.5951, 0.9066, 0.8017], ["N", 0.8846, 0.1584, 0.9534], ["O", 0.5105, 0.6778, 0.7566], ["O", 0.3925, 0.2901, 0.8097], ["Si", 0.7046, 0.1154, 0.7359], ["Si", 0.3188, 0.6351, 0.8983], ["Sc", 0.2175, 0.1561, 0.8321], ["O", 0.5309, 0.0391, 0.7384], ["O", 0.654, 0.3196, 0.6453], ["O", 0.3515, 0.0969, 0.8543], ["O", 0.5023, 0.9873, 0.9586], ["Sc", 0.4166, 0.7492, 0.824], ["Sc", 0.5447, 0.253, 0.8358], ["O", 0.7269, 0.1397, 0.7014], ["Si", 0.261, 0.9329, 0.8415], ["O", 0.9206, 0.7071, 0.8006], ["Sc", 0.8365, 0.3224, 0.6738], ["N", 0.0932, 0.2069, 0.9145], ["O", 0.7816, 0.4485, 0.8118], ["O", 0.1931, 0.373, 0.9611], ["O", 0.05, 0.5152, 0.8266], ["O", 0.3472, 0.6639, 0.648], ["Si", 0.5465, 0.634, 0.936], ["O", 0.5177, 0.2028, 0.6905], ["O", 0.7451, 0.9922, 0.8478], ["O", 0.6201, 0.5986, 0.7073], ["O", 0.1344, 0.8212, 0.9621], ["O", 0.4027, 0.5615, 0.916], ["O", 0.9392, 0.2265, 0.8686], ["Sc", 0.9812, 0.5312, 0.7236], ["Sc", 0.9259, 0.3964, 0.7859], ["Sc", 0.0331, 0.9127, 0.784], ["Sc", 0.513, 0.4881, 0.7439], ["O", 0.4569, 0.2857, 0.7498], ["Sc", 0.1628, 0.5255, 0.668], ["O", 0.3188, 0.9318, 0.6975], ["O", 0.3339, 0.751, 0.7841], ["Sc", 0.5034, 0.5078, 0.8191], ["O", 0.8051, 0.2324, 0.7584], ["O", 0.0452, 0.0425, 0.8643], ["Si", 0.0066, 0.1736, 0.6571], ["O", 0.0972, 0.1227, 0.7981], ["Sc", 0.3142, 0.3323, 0.9336], ["Si", 0.8094, 0.1615, 0.8436], ["O", 0.6015, 0.7195, 0.8315], ["Sc", 0.6863, 0.5044, 0.6743], ["O", 0.3497, 0.6342, 0.8641], ["Sc", 0.8721, 0.8395, 0.6639], ["O", 0.0221, 0.7572, 0.9125], ["N", 0.1443, 0.5238, 0.9028], ["Si", 0.7051, 0.8802, 0.8209], ["Sc", 0.0418, 0.0186, 0.7179], ["O", 0.86, 0.5233, 0.7595], ["Sc", 0.7153, 0.8047, 0.7293], ["N", 0.9766, 0.4958, 0.9573], ["Sc", 0.1462, 0.6893, 0.9309], ["Si", 0.1678, 0.8259, 0.6816], ["O", 0.8869, 0.2134, 0.8119], ["Sc", 0.5057, 0.8556, 0.7614], ["O", 0.1918, 0.021, 0.7515], ["O", 0.2015, 0.9677, 0.8124], ["O", 0.6805, 0.3448, 0.9641], ["O", 0.905, 0.9317, 0.9178], ["Sc", 0.5187, 0.972, 0.6907], ["O", 0.8345, 0.6519, 0.8656], ["O", 0.5686, 0.7809, 0.9519], ["Sc", 0.3067, 0.3207, 0.6715], ["Sc", 0.6687, 0.5115, 0.8896], ["O", 0.9971, 0.0292, 0.6433], ["Sc", 0.9565, 0.6255, 0.8369], ["O", 0.7241, 0.9839, 0.7484], ["O", 0.3623, 0.2011, 0.9593], ["O", 0.0285, 0.1715, 0.6914], ["O", 0.8617, 0.1712, 0.6465], ["O", 0.3072, 0.4092, 0.7529], ["Sc", 0.2584, 0.2178, 0.7676], ["O", 0.2993, 0.4804, 0.6935], ["O", 0.0285, 0.018, 0.9632], ["Si", 0.444, 0.828, 0.9457], ["O", 0.6412, 0.549, 0.7827], ["Sc", 0.0386, 0.3612, 0.9341], ["O", 0.8056, 0.4528, 0.6982], ["O", 0.198, 0.3028, 0.8598], ["O", 0.9853, 0.4678, 0.6453], ["O", 0.838, 0.9089, 0.699], ["O", 0.4946, 0.4835, 0.6512], ["Si", 0.0613, 0.1855, 0.8781], ["Sc", 0.499, 0.6636, 0.6738], ["Si", 0.5034, 0.1834, 0.6565], ["O", 0.1855, 0.8291, 0.647], ["O", 0.366, 0.1854, 0.6445], ["N", 0.1524, 0.3206, 0.6457], ["O", 0.8452, 0.9189, 0.8039], ["Sc", 0.9025, 0.0932, 0.7774], ["O", 0.5318, 0.8131, 0.7042], ["Sc", 0.1672, 0.4684, 0.851], ["O", 0.5649, 0.4253, 0.8522], ["Si", 0.7925, 0.5595, 0.7867], ["O", 0.766, 0.4394, 0.9157], ["O", 0.6645, 0.8057, 0.6485], ["Si", 0.82, 0.481, 0.9485], ["Sc", 0.9645, 0.8422, 0.8809], ["O", 0.3221, 0.5227, 0.8144], ["O", 0.5108, 0.043, 0.6472], ["O", 0.2612, 0.1942, 0.706], ["Sc", 0.964, 0.8189, 0.9456], ["O", 0.4786, 0.3347, 0.9113], ["N", 0.82, 0.6495, 0.6492], ["Sc", 0.2786, 0.5565, 0.7725], ["O", 0.1268, 0.671, 0.6947], ["O", 0.1114, 0.8178, 0.857], ["Sc", 0.1298, 0.345, 0.7234], ["O", 0.0107, 0.3968, 0.6983], ["Si", 0.965, 0.0782, 0.9371], ["Sc", 0.375, 0.1169, 0.7239], ["O", 0.8217, 0.6238, 0.9627], ["O", 0.6737, 0.6562, 0.9165], ["O", 0.9044, 0.8814, 0.7509], ["N", 0.0834, 0.4679, 0.7557], ["O", 0.4975, 0.5108, 0.9605], ["O", 0.3654, 0.8753, 0.8408], ["N", 0.3674, 0.7933, 0.9135], ["Sc", 0.5241, 0.2255, 0.9354], ["O", 0.0528, 0.1732, 0.7477], ["O", 0.3124, 0.7111, 0.9654], ["O", 0.6931, 0.2077, 0.8488]]}, "structure_after_r2scan": {"lattice_angstrom": [[9.567, 5.524, 0.0], [-9.567, 5.524, 0.0], [0.0, 0.0, 46.273]], "sites_fractional": [["Ga", 0.9979, 0.4958, 0.6062], ["Ga", 0.1667, 0.8306, 0.6079], ["Ga", 0.0017, 0.0031, 0.603], ["Ga", 0.1679, 0.3362, 0.6051], ["Ga", 0.3355, 0.6672, 0.6076], ["Ga", 0.3339, 0.1669, 0.604], ["Ga", 0.5012, 0.4992, 0.6093], ["Ga", 0.6653, 0.8279, 0.6086], ["Ga", 0.5007, 0.0012, 0.6064], ["Ga", 0.6699, 0.3365, 0.6039], ["Ga", 0.8304, 0.6614, 0.6089], ["Ga", 0.8364, 0.1664, 0.6054], ["N", 0.1673, 0.6646, 0.5933], ["N", 0.3333, 0.9983, 0.5927], ["N", 0.1699, 0.1683, 0.5911], ["N", 0.3379, 0.5021, 0.5929], ["N", 0.5015, 0.8355, 0.594], ["N", 0.5018, 0.3356, 0.5921], ["N", 0.6644, 0.663, 0.593], ["N", 0.8291, 0.9962, 0.5921], ["N", 0.6687, 0.1667, 0.5927], ["N", 0.8351, 0.5006, 0.5919], ["N", 0.0005, 0.8324, 0.5936], ["N", 0.9994, 0.3316, 0.5908], ["Ga", 0.167, 0.6663, 0.551], ["Ga", 0.3329, 0.999, 0.5504], ["Ga", 0.1673, 0.1674, 0.5495], ["Ga", 0.335, 0.5008, 0.5509], ["Ga", 0.5006, 0.8333, 0.5511], ["Ga", 0.5004, 0.3352, 0.5501], ["Ga", 0.6661, 0.6658, 0.5512], ["Ga", 0.8315, 0.9988, 0.5502], ["Ga", 0.6672, 0.1665, 0.5502], ["Ga", 0.8343, 0.5011, 0.5502], ["Ga", 0.9998, 0.832, 0.551], ["Ga", 1.0, 0.3334, 0.5497], ["N", 0.0, 0.5, 0.5364], ["N", 0.1667, 0.8333, 0.5364], ["N", 0.0, 0.0, 0.5364], ["N", 0.1667, 0.3333, 0.5364], ["N", 0.3333, 0.6667, 0.5364], ["N", 0.3333, 0.1667, 0.5364], ["N", 0.5, 0.5, 0.5364], ["N", 0.6667, 0.8333, 0.5364], ["N", 0.5, 0.0, 0.5364], ["N", 0.6667, 0.3333, 0.5364], ["N", 0.8333, 0.6667, 0.5364], ["N", 0.8333, 0.1667, 0.5364], ["Ga", 0.0, 0.5, 0.4941], ["Ga", 0.1667, 0.8333, 0.4941], ["Ga", 0.0, 0.0, 0.4941], ["Ga", 0.1667, 0.3333, 0.4941], ["Ga", 0.3333, 0.6667, 0.4941], ["Ga", 0.3333, 0.1667, 0.4941], ["Ga", 0.5, 0.5, 0.4941], ["Ga", 0.6667, 0.8333, 0.4941], ["Ga", 0.5, 0.0, 0.4941], ["Ga", 0.6667, 0.3333, 0.4941], ["Ga", 0.8333, 0.6667, 0.4941], ["Ga", 0.8333, 0.1667, 0.4941], ["N", 0.1667, 0.6667, 0.4803], ["N", 0.3333, 1.0, 0.4803], ["N", 0.1667, 0.1667, 0.4803], ["N", 0.3333, 0.5, 0.4803], ["N", 0.5, 0.8333, 0.4803], ["N", 0.5, 0.3333, 0.4803], ["N", 0.6667, 0.6667, 0.4803], ["N", 0.8333, 1.0, 0.4803], ["N", 0.6667, 0.1667, 0.4803], ["N", 0.8333, 0.5, 0.4803], ["N", 0.0, 0.8333, 0.4803], ["N", 1.0, 0.3333, 0.4803], ["Ga", 0.1667, 0.6667, 0.438], ["Ga", 0.3333, 1.0, 0.438], ["Ga", 0.1667, 0.1667, 0.438], ["Ga", 0.3333, 0.5, 0.438], ["Ga", 0.5, 0.8333, 0.438], ["Ga", 0.5, 0.3333, 0.438], ["Ga", 0.6667, 0.6667, 0.438], ["Ga", 0.8333, 1.0, 0.438], ["Ga", 0.6667, 0.1667, 0.438], ["Ga", 0.8333, 0.5, 0.438], ["Ga", 0.0, 0.8333, 0.438], ["Ga", 1.0, 0.3333, 0.438], ["N", 0.0, 0.5, 0.4241], ["N", 0.1667, 0.8333, 0.4241], ["N", 0.0, 0.0, 0.4241], ["N", 0.1667, 0.3333, 0.4241], ["N", 0.3333, 0.6667, 0.4241], ["N", 0.3333, 0.1667, 0.4241], ["N", 0.5, 0.5, 0.4241], ["N", 0.6667, 0.8333, 0.4241], ["N", 0.5, 0.0, 0.4241], ["N", 0.6667, 0.3333, 0.4241], ["N", 0.8333, 0.6667, 0.4241], ["N", 0.8333, 0.1667, 0.4241], ["Ga", 0.0, 0.5, 0.3818], ["Ga", 0.1667, 0.8333, 0.3818], ["Ga", 0.0, 0.0, 0.3818], ["Ga", 0.1667, 0.3333, 0.3818], ["Ga", 0.3333, 0.6667, 0.3818], ["Ga", 0.3333, 0.1667, 0.3818], ["Ga", 0.5, 0.5, 0.3818], ["Ga", 0.6667, 0.8333, 0.3818], ["Ga", 0.5, 0.0, 0.3818], ["Ga", 0.6667, 0.3333, 0.3818], ["Ga", 0.8333, 0.6667, 0.3818], ["Ga", 0.8333, 0.1667, 0.3818], ["N", 0.1667, 0.6667, 0.368], ["N", 0.3333, 1.0, 0.368], ["N", 0.1667, 0.1667, 0.368], ["N", 0.3333, 0.5, 0.368], ["N", 0.5, 0.8333, 0.368], ["N", 0.5, 0.3333, 0.368], ["N", 0.6667, 0.6667, 0.368], ["N", 0.8333, 1.0, 0.368], ["N", 0.6667, 0.1667, 0.368], ["N", 0.8333, 0.5, 0.368], ["N", 0.0, 0.8333, 0.368], ["N", 1.0, 0.3333, 0.368], ["H", 0.3333, 1.0, 0.346], ["H", 0.1667, 0.1667, 0.346], ["H", 0.3333, 0.5, 0.346], ["H", 0.5, 0.8333, 0.346], ["H", 0.6667, 0.6667, 0.346], ["H", 0.6667, 0.1667, 0.346], ["H", 0.8333, 0.5, 0.346], ["H", 0.0, 0.8333, 0.346], ["H", 1.0, 0.3333, 0.346], ["Ga", 0.9982, 0.4997, 0.998], ["Ga", 0.1655, 0.8314, 1.0], ["Ga", 0.0039, 0.0061, 0.0024], ["Ga", 0.1682, 0.3397, 0.9996], ["Ga", 0.3266, 0.667, 0.0023], ["Ga", 0.3333, 0.1696, 0.9987], ["Ga", 0.4979, 0.5007, 0.0], ["Ga", 0.6622, 0.8327, 0.003], ["Ga", 0.5008, 0.0015, 0.9992], ["Ga", 0.6669, 0.3318, 0.0037], ["Ga", 0.8311, 0.6596, 0.0028], ["Ga", 0.8412, 0.1656, 0.9927], ["N", 0.1595, 0.6642, 0.0152], ["N", 0.334, 0.0024, 0.0127], ["N", 0.171, 0.1734, 0.0141], ["N", 0.3354, 0.5045, 0.0145], ["N", 0.499, 0.8351, 0.0144], ["N", 0.4994, 0.3354, 0.0141], ["N", 0.6657, 0.6674, 0.0134], ["N", 0.8309, 0.999, 0.0128], ["N", 0.6715, 0.1639, 0.0121], ["N", 0.8335, 0.4974, 0.0158], ["N", 0.9966, 0.8332, 0.0141], ["N", 0.9979, 0.3323, 0.0126], ["Ga", 0.1643, 0.6656, 0.0564], ["Ga", 0.3335, 0.0006, 0.0554], ["Ga", 0.1685, 0.1689, 0.0561], ["Ga", 0.333, 0.5001, 0.0563], ["Ga", 0.4993, 0.8339, 0.0567], ["Ga", 0.4993, 0.3333, 0.0562], ["Ga", 0.6663, 0.6663, 0.0565], ["Ga", 0.8333, 0.0016, 0.0558], ["Ga", 0.6685, 0.1653, 0.0551], ["Ga", 0.8347, 0.4995, 0.0571], ["Ga", 0.0, 0.8334, 0.0563], ["Ga", 0.999, 0.333, 0.0548], ["N", 0.0, 0.5, 0.07], ["N", 0.1667, 0.8333, 0.07], ["N", 0.0, 0.0, 0.07], ["N", 0.1667, 0.3333, 0.07], ["N", 0.3333, 0.6667, 0.07], ["N", 0.3333, 0.1667, 0.07], ["N", 0.5, 0.5, 0.07], ["N", 0.6667, 0.8333, 0.07], ["N", 0.5, 0.0, 0.07], ["N", 0.6667, 0.3333, 0.07], ["N", 0.8333, 0.6667, 0.07], ["N", 0.8333, 0.1667, 0.07], ["Ga", 0.0, 0.5, 0.1123], ["Ga", 0.1667, 0.8333, 0.1123], ["Ga", 0.0, 0.0, 0.1123], ["Ga", 0.1667, 0.3333, 0.1123], ["Ga", 0.3333, 0.6667, 0.1123], ["Ga", 0.3333, 0.1667, 0.1123], ["Ga", 0.5, 0.5, 0.1123], ["Ga", 0.6667, 0.8333, 0.1123], ["Ga", 0.5, 0.0, 0.1123], ["Ga", 0.6667, 0.3333, 0.1123], ["Ga", 0.8333, 0.6667, 0.1123], ["Ga", 0.8333, 0.1667, 0.1123], ["N", 0.1667, 0.6667, 0.1261], ["N", 0.3333, 1.0, 0.1261], ["N", 0.1667, 0.1667, 0.1261], ["N", 0.3333, 0.5, 0.1261], ["N", 0.5, 0.8333, 0.1261], ["N", 0.5, 0.3333, 0.1261], ["N", 0.6667, 0.6667, 0.1261], ["N", 0.8333, 1.0, 0.1261], ["N", 0.6667, 0.1667, 0.1261], ["N", 0.8333, 0.5, 0.1261], ["N", 0.0, 0.8333, 0.1261], ["N", 1.0, 0.3333, 0.1261], ["Ga", 0.1667, 0.6667, 0.1684], ["Ga", 0.3333, 1.0, 0.1684], ["Ga", 0.1667, 0.1667, 0.1684], ["Ga", 0.3333, 0.5, 0.1684], ["Ga", 0.5, 0.8333, 0.1684], ["Ga", 0.5, 0.3333, 0.1684], ["Ga", 0.6667, 0.6667, 0.1684], ["Ga", 0.8333, 1.0, 0.1684], ["Ga", 0.6667, 0.1667, 0.1684], ["Ga", 0.8333, 0.5, 0.1684], ["Ga", 0.0, 0.8333, 0.1684], ["Ga", 1.0, 0.3333, 0.1684], ["N", 0.0, 0.5, 0.1822], ["N", 0.1667, 0.8333, 0.1822], ["N", 0.0, 0.0, 0.1822], ["N", 0.1667, 0.3333, 0.1822], ["N", 0.3333, 0.6667, 0.1822], ["N", 0.3333, 0.1667, 0.1822], ["N", 0.5, 0.5, 0.1822], ["N", 0.6667, 0.8333, 0.1822], ["N", 0.5, 0.0, 0.1822], ["N", 0.6667, 0.3333, 0.1822], ["N", 0.8333, 0.6667, 0.1822], ["N", 0.8333, 0.1667, 0.1822], ["Ga", 0.0, 0.5, 0.2245], ["Ga", 0.1667, 0.8333, 0.2245], ["Ga", 0.0, 0.0, 0.2245], ["Ga", 0.1667, 0.3333, 0.2245], ["Ga", 0.3333, 0.6667, 0.2245], ["Ga", 0.3333, 0.1667, 0.2245], ["Ga", 0.5, 0.5, 0.2245], ["Ga", 0.6667, 0.8333, 0.2245], ["Ga", 0.5, 0.0, 0.2245], ["Ga", 0.6667, 0.3333, 0.2245], ["Ga", 0.8333, 0.6667, 0.2245], ["Ga", 0.8333, 0.1667, 0.2245], ["N", 0.1667, 0.6667, 0.2383], ["N", 0.3333, 1.0, 0.2383], ["N", 0.1667, 0.1667, 0.2383], ["N", 0.3333, 0.5, 0.2383], ["N", 0.5, 0.8333, 0.2383], ["N", 0.5, 0.3333, 0.2383], ["N", 0.6667, 0.6667, 0.2383], ["N", 0.8333, 1.0, 0.2383], ["N", 0.6667, 0.1667, 0.2383], ["N", 0.8333, 0.5, 0.2383], ["N", 0.0, 0.8333, 0.2383], ["N", 1.0, 0.3333, 0.2383], ["H", 0.3333, 1.0, 0.2604], ["H", 0.1667, 0.1667, 0.2604], ["H", 0.3333, 0.5, 0.2604], ["H", 0.5, 0.8333, 0.2604], ["H", 0.6667, 0.6667, 0.2604], ["H", 0.6667, 0.1667, 0.2604], ["H", 0.8333, 0.5, 0.2604], ["H", 0.0, 0.8333, 0.2604], ["H", 1.0, 0.3333, 0.2604], ["O", 0.0548, 0.8751, 0.6889], ["O", 0.5917, 0.9088, 0.8003], ["N", 0.8846, 0.1601, 0.9533], ["O", 0.5091, 0.6766, 0.7554], ["O", 0.3904, 0.2925, 0.8097], ["Si", 0.7075, 0.1154, 0.7361], ["Si", 0.3188, 0.638, 0.898], ["Sc", 0.2112, 0.1593, 0.8322], ["O", 0.5339, 0.0405, 0.738], ["O", 0.6526, 0.3205, 0.6451], ["O", 0.3454, 0.1, 0.8543], ["O", 0.5007, 0.9895, 0.9584], ["Sc", 0.4158, 0.7561, 0.8231], ["Sc", 0.5368, 0.253, 0.836], ["O", 0.7296, 0.1409, 0.7016], ["Si", 0.2555, 0.937, 0.841], ["O", 0.9165, 0.7109, 0.8007], ["Sc", 0.8352, 0.3227, 0.674], ["N", 0.0918, 0.2083, 0.9144], ["O", 0.78, 0.4538, 0.8119], ["O", 0.1937, 0.3765, 0.9607], ["O", 0.051, 0.5227, 0.8256], ["O", 0.3447, 0.6599, 0.6475], ["Si", 0.546, 0.6366, 0.9358], ["O", 0.5186, 0.2037, 0.6905], ["O", 0.7424, 0.9939, 0.8462], ["O", 0.6178, 0.6002, 0.7064], ["O", 0.135, 0.8243, 0.9616], ["O", 0.4039, 0.5641, 0.9153], ["O", 0.929, 0.2235, 0.8699], ["Sc", 0.9777, 0.5329, 0.7235], ["Sc", 0.9237, 0.403, 0.7864], ["Sc", 0.0264, 0.9149, 0.7834], ["Sc", 0.5089, 0.4897, 0.7434], ["O", 0.4551, 0.2876, 0.7495], ["Sc", 0.1611, 0.5265, 0.6683], ["O", 0.3187, 0.9337, 0.697], ["O", 0.3341, 0.7518, 0.783], ["Sc", 0.5026, 0.5103, 0.8189], ["O", 0.8053, 0.2331, 0.7589], ["O", 0.0389, 0.0454, 0.8638], ["Si", 0.0054, 0.1745, 0.6568], ["O", 0.0943, 0.1308, 0.798], ["Sc", 0.3126, 0.3352, 0.9328], ["Si", 0.8042, 0.1635, 0.8441], ["O", 0.6021, 0.7229, 0.8298], ["Sc", 0.6828, 0.504, 0.6741], ["O", 0.3496, 0.6401, 0.8637], ["Sc", 0.8689, 0.8406, 0.6637], ["O", 0.0222, 0.7611, 0.9121], ["N", 0.145, 0.5274, 0.9031], ["Si", 0.7031, 0.8836, 0.8192], ["Sc", 0.0425, 0.0167, 0.7174], ["O", 0.8583, 0.5259, 0.7597], ["Sc", 0.7204, 0.8037, 0.7296], ["N", 0.9758, 0.4977, 0.9569], ["Sc", 0.1461, 0.6925, 0.9302], ["Si", 0.1685, 0.8273, 0.6812], ["O", 0.8868, 0.2229, 0.8131], ["Sc", 0.5044, 0.854, 0.7597], ["O", 0.1915, 0.0241, 0.7516], ["O", 0.1947, 0.9729, 0.8122], ["O", 0.6794, 0.3456, 0.9636], ["O", 0.9034, 0.934, 0.9177], ["Sc", 0.5205, 0.9758, 0.6909], ["O", 0.8313, 0.6558, 0.8656], ["O", 0.5685, 0.7832, 0.9518], ["Sc", 0.302, 0.3188, 0.6717], ["Sc", 0.6672, 0.5146, 0.8894], ["O", 0.9938, 0.0293, 0.6429], ["Sc", 0.9533, 0.6285, 0.8368], ["O", 0.7287, 0.9849, 0.7482], ["O", 0.3601, 0.2037, 0.959], ["O", 0.0332, 0.1744, 0.6907], ["O", 0.8603, 0.172, 0.6462], ["O", 0.303, 0.4081, 0.7524], ["Sc", 0.259, 0.2193, 0.768], ["O", 0.2966, 0.4788, 0.6936], ["O", 0.0285, 0.0198, 0.963], ["Si", 0.4438, 0.8306, 0.9454], ["O", 0.6382, 0.5502, 0.7822], ["Sc", 0.0389, 0.3655, 0.9337], ["O", 0.8051, 0.4549, 0.6978], ["O", 0.1895, 0.305, 0.8593], ["O", 0.9843, 0.4679, 0.6451], ["O", 0.8367, 0.9115, 0.6988], ["O", 0.4906, 0.4814, 0.6508], ["Si", 0.0547, 0.1875, 0.8781], ["Sc", 0.497, 0.663, 0.6742], ["Si", 0.5025, 0.1841, 0.6566], ["O", 0.1879, 0.8266, 0.6466], ["O", 0.3651, 0.1852, 0.6444], ["N", 0.151, 0.3209, 0.6451], ["O", 0.8407, 0.9241, 0.8007], ["Sc", 0.9061, 0.1106, 0.7782], ["O", 0.5275, 0.8139, 0.704], ["Sc", 0.1706, 0.4746, 0.849], ["O", 0.5623, 0.4283, 0.8521], ["Si", 0.7903, 0.5634, 0.7866], ["O", 0.7685, 0.4458, 0.9151], ["O", 0.6613, 0.8056, 0.6481], ["Si", 0.8191, 0.4827, 0.9481], ["Sc", 0.9616, 0.8456, 0.8806], ["O", 0.3202, 0.5253, 0.8144], ["O", 0.511, 0.0444, 0.6471], ["O", 0.2602, 0.1889, 0.7053], ["Sc", 0.9636, 0.8211, 0.9452], ["O", 0.4767, 0.3348, 0.911], ["N", 0.8152, 0.6491, 0.6487], ["Sc", 0.276, 0.5561, 0.7724], ["O", 0.1248, 0.6722, 0.6946], ["O", 0.1072, 0.8212, 0.8565], ["Sc", 0.1257, 0.3436, 0.7236], ["O", 0.0087, 0.3979, 0.6984], ["Si", 0.9641, 0.0797, 0.937], ["Sc", 0.3743, 0.1166, 0.7242], ["O", 0.8217, 0.6256, 0.9624], ["O", 0.6739, 0.6595, 0.9165], ["O", 0.9064, 0.8598, 0.7484], ["N", 0.0796, 0.466, 0.7558], ["O", 0.4969, 0.5128, 0.9601], ["O", 0.3614, 0.8816, 0.839], ["N", 0.3687, 0.7962, 0.9131], ["Sc", 0.5202, 0.2255, 0.9353], ["O", 0.0478, 0.1678, 0.7469], ["O", 0.3131, 0.7131, 0.965], ["O", 0.686, 0.2073, 0.8487]]}, "definitions": "The barrier for holes is the channel's valence edge less the insulator's, and that for electrons is the insulator's conduction edge less the channel's. By our own rule, the glass's valence edge passes over one filled level for every 20 anions, which in oxides usually puts it 0.2 to 0.7 eV under the highest, and with nitrogen can put it further. Its conduction edge passes over up to as many empty levels that are spread over fewer than ten atoms.", "run_times": ["r²SCAN and HSE06 on the channel's crystal (4 atoms): 11 s on 16 vCPUs (Intel Xeon).", "melt, quench and vibrations of the glass with PET-MAD, 6 runs (113 atoms): 1,718 to 2,060 s each on 4 vCPUs (AMD EPYC).", "r²SCAN relaxation of the glass in the DFT code, 6 runs (113 atoms): 241 to 870 s each on 16 vCPUs (Intel Xeon).", "levels of the glass in the DFT code, once with HSE06 and twice with dielectric-dependent PBE0, 6 runs (113 atoms): 326 to 711 s each on 16 vCPUs (AMD EPYC, Intel Xeon).", "melt and quench of the insulator on the channel with PET-MAD, 10 runs (295 atoms): 1,313 to 1,963 s each on 16 vCPUs (AMD EPYC).", "r²SCAN relaxation of the stack in the DFT code, 10 runs (385 atoms): 329 to 1,426 s each on 16 vCPUs (AMD EPYC, Intel Xeon)."]}